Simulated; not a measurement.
{"formula": "C11H11CdNO5", "space_group": "P-1", "property": "electric field gradients and quadrupole couplings", "method": {"name": "r²SCAN+rVV10", "program": "dft", "known_error": "In our tests on 74 crystals, 83 quadrupole couplings of various elements lay typically 10% from the measured ones, and within 25% four times in five, though small ones can be far off."}, "notes": ["The gradients are for atoms at rest. Vzz is the tensor's principal value of largest size. A coupling is the size of eQVzz/h, for the isotope's tabulated quadrupole moment Q (Stone, IAEA, INDC(NDS)-0833, 2021). A site's number counts its element's sites in the structure's order.", "Our tests had no ²H, and no ¹⁴N in a molecule. Where water or a CH₃, NH₃ or NH₄ group turns, a measured coupling is an average, and can be far smaller.", "The remaining notes are on the crystal's structure and ground state.", "The gap in r²SCAN+rVV10 is typically 20 to 30% too narrow, by our tests."], "caution": "Some of these results are doubtful; see the notes after them.", "structure": {"cell": {"a": 7.324, "b": 9.652, "c": 9.787, "alpha": 117.9, "beta": 103.78, "gamma": 91.53}, "sites": [["N", "2i", 0.1779, 0.1643, 0.154], ["H", "2i", -0.0084, 0.0247, 0.19], ["H", "2i", 0.0334, 0.7711, 0.7286], ["H", "2i", 0.055, 0.3548, 0.1647], ["H", "2i", 0.1632, 0.169, 0.3671], ["H", "2i", 0.2409, 0.2085, 0.7417], ["H", "2i", 0.2434, 0.9377, 0.0154], ["H", "2i", 0.3437, 0.9902, 0.528], ["H", "2i", 0.3171, 0.7142, 0.6254], ["H", "2i", 0.4077, 0.1037, 0.0603], ["H", "2i", 0.398, 0.0512, 0.2116], ["H", "2i", 0.4384, 0.6909, 0.3988], ["Cd", "2i", 0.2616, 0.5327, 0.0171], ["C", "2i", 0.0579, 0.8762, 0.3802], ["C", "2i", 0.0682, 0.146, 0.2516], ["C", "2i", 0.1221, 0.7488, 0.2501], ["C", "2i", 0.1358, 0.1178, 0.6359], ["C", "2i", 0.1587, 0.2799, 0.1167], ["C", "2i", 0.1932, 0.9945, 0.5165], ["C", "2i", 0.3152, 0.0579, 0.1068], ["C", "2i", 0.3695, 0.5313, 0.7678], ["C", "2i", 0.3967, 0.6205, 0.5695], ["C", "2i", 0.4332, 0.5135, 0.6273], ["C", "2i", 0.4638, 0.6076, 0.4437], ["O", "2i", 0.0326, 0.6074, 0.1752], ["O", "2i", 0.2498, 0.3033, 0.0348], ["O", "2i", 0.2682, 0.7843, 0.2188], ["O", "2i", 0.2658, 0.6313, 0.8258], ["O", "2i", 0.4249, 0.4398, 0.8261]], "relaxed_in": "r²SCAN+rVV10", "starting_structure": "a measured one from the Crystallography Open Database"}, "values": {"sites": {"N": {"Vzz_1e21_V_per_m2": -7.09, "asymmetry": 0.11, "Vzz_axis": "at 88° to its shortest bond (to C)", "isotope": "14N", "quadrupole_coupling_size_MHz": 3.5, "highest_NQR_line_MHz": 2.72}, "H1": {"Vzz_1e21_V_per_m2": 2.73, "asymmetry": 0.07, "isotope": "2H", "quadrupole_coupling_size_MHz": 0.189, "highest_NQR_line_MHz": 0.145}, "H2": {"Vzz_1e21_V_per_m2": 2.67, "asymmetry": 0.09, "isotope": "2H", "quadrupole_coupling_size_MHz": 0.185, "highest_NQR_line_MHz": 0.143}, "H3": {"Vzz_1e21_V_per_m2": 2.48, "asymmetry": 0.08, "isotope": "2H", "quadrupole_coupling_size_MHz": 0.172, "highest_NQR_line_MHz": 0.132}, "H4": {"Vzz_1e21_V_per_m2": 2.72, "asymmetry": 0.07, "isotope": "2H", "quadrupole_coupling_size_MHz": 0.188, "highest_NQR_line_MHz": 0.144}, "H5": {"Vzz_1e21_V_per_m2": 2.85, "asymmetry": 0.07, "isotope": "2H", "quadrupole_coupling_size_MHz": 0.197, "highest_NQR_line_MHz": 0.151}, "H6": {"Vzz_1e21_V_per_m2": 2.71, "asymmetry": 0.07, "isotope": "2H", "quadrupole_coupling_size_MHz": 0.188, "highest_NQR_line_MHz": 0.144}, "H7": {"Vzz_1e21_V_per_m2": 2.87, "asymmetry": 0.05, "isotope": "2H", "quadrupole_coupling_size_MHz": 0.199, "highest_NQR_line_MHz": 0.151}, "H8": {"Vzz_1e21_V_per_m2": 2.88, "asymmetry": 0.04, "isotope": "2H", "quadrupole_coupling_size_MHz": 0.199, "highest_NQR_line_MHz": 0.151}, "H9": {"Vzz_1e21_V_per_m2": 2.75, "asymmetry": 0.07, "isotope": "2H", "quadrupole_coupling_size_MHz": 0.19, "highest_NQR_line_MHz": 0.146}, "H10": {"Vzz_1e21_V_per_m2": 2.75, "asymmetry": 0.09, "isotope": "2H", "quadrupole_coupling_size_MHz": 0.19, "highest_NQR_line_MHz": 0.147}, "H11": {"Vzz_1e21_V_per_m2": 2.81, "asymmetry": 0.04, "isotope": "2H", "quadrupole_coupling_size_MHz": 0.194, "highest_NQR_line_MHz": 0.148}, "Cd": {"Vzz_1e21_V_per_m2": -5.34, "asymmetry": 0.9}, "C1": {"Vzz_1e21_V_per_m2": 2.52, "asymmetry": 0.5}, "C2": {"Vzz_1e21_V_per_m2": 3.35, "asymmetry": 0.14}, "C3": {"Vzz_1e21_V_per_m2": 3.83, "asymmetry": 0.4}, "C4": {"Vzz_1e21_V_per_m2": 3.4, "asymmetry": 0.19}, "C5": {"Vzz_1e21_V_per_m2": 3.57, "asymmetry": 0.64}, "C6": {"Vzz_1e21_V_per_m2": 3.05, "asymmetry": 0.15}, "C7": {"Vzz_1e21_V_per_m2": 3.37, "asymmetry": 0.15}, "C8": {"Vzz_1e21_V_per_m2": 3.74, "asymmetry": 0.41}, "C9": {"Vzz_1e21_V_per_m2": 3.28, "asymmetry": 0.08}, "C10": {"Vzz_1e21_V_per_m2": 2.64, "asymmetry": 0.48}, "C11": {"Vzz_1e21_V_per_m2": 3.31, "asymmetry": 0.09}, "O1": {"Vzz_1e21_V_per_m2": -11.4, "asymmetry": 0.85, "isotope": "17O", "quadrupole_coupling_size_MHz": 7.03, "highest_NQR_line_MHz": 1.91}, "O2": {"Vzz_1e21_V_per_m2": -12.1, "asymmetry": 0.68, "isotope": "17O", "quadrupole_coupling_size_MHz": 7.49, "highest_NQR_line_MHz": 2.09}, "O3": {"Vzz_1e21_V_per_m2": -10.7, "asymmetry": 0.64, "isotope": "17O", "quadrupole_coupling_size_MHz": 6.62, "highest_NQR_line_MHz": 1.86}, "O4": {"Vzz_1e21_V_per_m2": -11.7, "asymmetry": 0.48, "isotope": "17O", "quadrupole_coupling_size_MHz": 7.27, "highest_NQR_line_MHz": 2.09}, "O5": {"Vzz_1e21_V_per_m2": 10.6, "asymmetry": 0.97, "isotope": "17O", "quadrupole_coupling_size_MHz": 6.54, "highest_NQR_line_MHz": 1.74}}}, "ground_state": {"method": "r²SCAN+rVV10", "program": "dft", "energy_above_hull_meV_per_atom": 157, "magnetic_order": "none"}, "notes_on_the_results": {"notes": ["By Löwdin's projections, N's p orbital along the axis of Vzz holds 1.53 electrons, and the two across it 1.18 each on average. These counts move charge from anions to cations, so they compare only between sites with like neighbours, and to about 0.03 electron. In our tests such counts followed large changes of a gradient, but not always those of about 10%.", "Where the asymmetry is near 1, Vzz's sign and axis say little."]}, "run_times": {"this_property": ["r²SCAN+rVV10 single point with electric field gradients (58 atoms, 80 k-points): 23 s on 16 vCPUs (AMD EPYC).", "r²SCAN+rVV10 single point (58 atoms, 80 k-points): 83 s on 16 vCPUs (AMD EPYC).", "Together these used 28 vCPU-minutes."]}}